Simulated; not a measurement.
{"formula": "Li2BaS2", "space_group": "I4/mmm", "property": "orbital make-up of the electronic states", "method": {"name": "r²SCAN, with Löwdin's projections of the states", "program": "our DFT code", "known_error": "In our tests on 61 crystals, our DFT code and VASP agreed within 0.05 eV on a centre and 1 point on a share nine times in ten, but another choice of orbitals often changes a share by 10 to 60% of itself, and typically moves a centre by 0.1 eV, or by 0.3 for an early metal's d and 0.7 for a metal's p."}, "notes": ["Our DFT code projects the states on free atoms' orbitals, made orthogonal by Löwdin's method, and our own script averages over energy, so counts and shares are approximate.", "A shell's centre is the mean energy of the middle 80% of its filled states, over all its element's atoms, and its marks are the means around their 10% and 90% points. Its count includes its share of the bonds, so a formally empty shell has one too.", "Energies are from the valence-band top, and states are counted down to −17 eV. A shell may have gaps between its marks, so its centre is a mean and needn't be a level. Weight in a distant band can pull a mark far out, and the centre too.", "The shares of the highest filled and the lowest empty state are means over any states that are degenerate with them. Those within 0.3 eV can differ, since a flatter band nearby can outweigh that state.", "The rest of the states lies in shells that aren't named, such as most elements' outer s, or in no orbital, as between the atoms. Most metals' empty p shells aren't projected on, so their neighbours' counts and shares take in part of that weight.", "The empty d shell of Ba is projected on for the shares, and not for the counts.", "The d shell of Ba is wide enough to take in part of the neighbours' states, so its weight in the filled states can be too high.", "These states are calculated without spin–orbit coupling, which would split Ba 5p.", "The remaining notes are on the crystal's structure and ground state.", "The gap in r²SCAN is typically 20 to 30% too narrow, by our tests."], "values": {"filled_shells": {"Ba 5p": {"electrons_per_atom": 6.0, "centre_eV": -12.49, "lower_mark_eV": -13.0, "upper_mark_eV": -11.5}, "S 3p": {"electrons_per_atom": 5.4, "centre_eV": -1.48, "lower_mark_eV": -2.5, "upper_mark_eV": -0.5}}, "shares_within_0.3_eV_of_the_valence_band_top_percent": {"S 3p": 95, "Ba 5d": 3, "the rest": 2}, "shares_within_0.3_eV_of_the_conduction_band_bottom_percent": {"Ba 5d": 95, "S 3p": 1, "the rest": 4}, "shares_of_the_highest_filled_state_percent": {"S 3p": 98, "the rest": 2}, "shares_of_the_lowest_empty_state_percent": {"Ba 5d": 97, "the rest": 3}}, "structure": {"cell": {"a": 3.968, "c": 12.915}, "sites": [["Li", "4d", 0, 0.5, 0.25], ["Ba", "2a", 0, 0, 0], ["S", "4e", 0, 0, 0.3599]], "relaxed_in": "r²SCAN", "starting_structure": "a calculated one from the Alexandria database"}, "ground_state": {"method": "r²SCAN", "program": "our DFT code", "energy_above_hull_meV_per_atom": 26, "magnetic_order": "none"}, "notes_on_the_results": {"notes": ["The highest energy at which Ba 5p holds most of the states is −12.03 eV, and the next band begins 0.35 eV above that."]}, "run_times": {"this_property": ["Our DFT code, r²SCAN single point with density of states, 2 runs (5 atoms, 7×7×7 k-mesh, 15×15×15 k-mesh for the density of states): 23 to 24 s each on 4 vCPUs (Intel Xeon).", "Of these, the runs added for the analysis of the shells (methods run: r²SCAN) used 92 vCPU-seconds.", "Of these, the runs added for the analysis of the band edges (methods run: r²SCAN) used 96 vCPU-seconds.", "A calculation may also rest on runs that weren't added for it."]}}